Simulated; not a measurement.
{"formula": "LiYHfS4", "space_group": "Imma", "property": "Bader charges", "method": {"name": "r²SCAN, with Bader's analysis of the density", "program": "our DFT code", "known_error": "In our tests on over 100 crystals, our DFT code's and VASP's mean charges of an element differed by 0.01 e in the median, and by about 0.3 e at most, in perchlorates, where our DFT code's match a calculation with all the electrons."}, "notes": ["A Bader charge is not an oxidation state: in a salt it's usually smaller, and in an alloy it also counts how the atoms share the space.", "Our own script averages the atoms' charges, and gives any maximum of the density on a bond between two like atoms of a non-metal or metalloid to those atoms.", "The values leave out spin–orbit coupling.", "The remaining notes are on the crystal's structure and ground state.", "The gap in r²SCAN is typically 20 to 30% too narrow, by our tests."], "values": {"mean_charges_e": {"Li": 0.9, "Y": 2.04, "Hf": 2.29, "S": -1.31}, "mean_basin_volumes_Å3": {"Li": 4.0, "Y": 14.2, "Hf": 12.3, "S": 32.5}}, "structure": {"cell": {"a": 7.503, "b": 7.857, "c": 10.927}, "sites": [["Li", "4e", 0, 0.25, 0.6217], ["Y", "4a", 0, 0, 0], ["Hf", "4c", 0.25, 0.25, 0.25], ["S", "8h", 0, 0.0252, 0.2503], ["S", "8i", 0.2476, 0.25, 0.0177]], "relaxed_in": "r²SCAN", "starting_structure": "a calculated one from the Alexandria database"}, "ground_state": {"method": "r²SCAN", "program": "our DFT code", "energy_above_hull_meV_per_atom": 0, "magnetic_order": "none"}, "run_times": {"this_property": ["Our DFT code, r²SCAN single point with Bader charges (14 atoms, 5×5×5 k-mesh): 30 s on 4 vCPUs (AMD EPYC)."]}}